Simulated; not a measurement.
{"defect": "a dangling bond on Ge, backed by three O", "passivant": "F", "place": "2.0 Å into the amorphous GeO₂ from interface 2, Ge(110) under GeO₂", "stack": "GeO₂ on Ge(110)", "series": ["one dangling bond's passivants (at H100, a dangling bond on Ge, backed by three O) in a stack of GeO₂ on Ge(110), by the passivant"], "model": "The clean cell has 202 atoms and is 11.4 × 12.0 Å in the plane. It repeats 16 Å of Ge and 12 Å of amorphous GeO₂, with no vacuum. In the plane the Ge has r²SCAN's lattice constant (a = 5.677 Å). The film is one small, fully bonded network of about 3.7 g/cm³, which stands in for the glass. The channel's atoms with one, two and three bonds to O number 10, 0 and 1 at interface 1, and 10, 0 and 1 at interface 2. The cell is one of 48 networks that were annealed by switching bonds under a model of springs, with four H atoms on chosen sorts of site. The learned potential PET-MAD relaxed the lowest, and r²SCAN chose among eight for a low energy, a clean gap, a small field in the channel and a usual density. The cell was aged until 47 anneals and pushes with PET-MAD proposed nothing that r²SCAN put 0.01 eV lower. r²SCAN then relaxed its atoms and its period. A real interface has many local structures, and this is only one.", "method": "Plane-wave PAW DFT in our DFT code, with waves that fade out about a cutoff of 510 eV and end at 561, the one k-point (¼, ¼, ¼) and 0.01 eV of Gaussian smearing. The meta-GGA r²SCAN and the screened hybrid HSE06 each relaxed all the atoms, at a fixed lattice. The learned potential PET-MAD, which knows no charge, relaxed 12 starts of the bare defect and 40 with the passivant, and proposed their forms. Rough neutral single points, and then the relaxed states' orbitals, suggested which charges could be stable with the Fermi level between about -1.6 and 1.8 eV on HSE06's scale below. No charge past ±4 was tried, nor past ±2 in a cell that differs from the clean one only by an O atom or an added H. r²SCAN relaxed the likeliest forms, and any that were built by rule, with the charge +3, +2, +1, 0 or −1 when bare and 0 with the passivant. In each charge that the passivated one held, it also relaxed any new form among the lowest two that another learned potential found from those forms and 32 or more distortions. For the passivated defect that search had two rounds, whose starts and forms are counted together, repeats included. The second had more and other distortions, and handed up to twice as many forms to r²SCAN. HSE06 relaxed the lowest of them, and further starts. Each charge's lowest state was then solved again with a free spin and a search for lower electronic states. A charge counts only if it stays at the defect, and its periodic images are removed by this study's own solution of Komsa and Pasquarello's model for layered dielectrics. The single points are only of the charges that HSE06 holds. So small a cell can't show a shallow level. A layer's band edges are calculated apart, in the same functional on a k-mesh, and lined up by the potential at its inner atoms. They are the bulk material's, and lack a thin layer's confinement, though a monolayer's are those of the lone sheet. A crystal's have r²SCAN's shift from spin–orbit coupling, which nothing else has, and a glass's lie in the tails of its bands. No energy has vibrations or temperature.", "known_errors": "Against 10 measured activation energies of H₂'s reaction with dangling bonds and of the H's loss, with zero-point terms, HSE06 was 0.35 eV off on average (16% of their size). That missed our marks, but beat predicting no change between like cases. The others' mean misses were: HISS 0.36 eV (17%), r²SCAN 0.39 eV (18%). At the Si and Ge of a channel, its barriers counted from H₂ in the gas were on average 0.33 eV too low (21%), and its energies to free an H atom 0.48 eV too high (18%). Some of the measured barriers count from H₂ dissolved in the oxide, which could move that first error by 0.1 eV (6%) either way. Those are all in Si, SiGe, SiC or SiO₂, and no other material's, passivant's or step's energy was checked. r²SCAN's anharmonic X–H stretches were on average 2.6% from 12 measured ones, some of them on free surfaces. That failed our check, as it did no better between like cases than predicting no change. Against 10 measured levels of dangling bonds at Si and SiC under SiO₂, HSE06 was 0.58 eV off on average (28% of the gap). That failed our check, as it did no better between like cases than predicting no change. On Si its +1/0 levels were on average 0.31 eV too low (28%), and its 0/−1 levels 0.13 eV too high (12%). On SiC those of a C adatom over a second-layer C, which may not be the measured centre, were 2.01 eV too high (62%). Against 46 measured levels of main-group defects in bulk crystals, placed in the middle of such stacks' channels, HSE06 gave a value for 43, and was 0.13 eV off on average (7% of the gap). That missed our marks, but beat predicting no change between like cases. Against 24 measured levels of transition metals placed likewise, HSE06 was 0.18 eV off on average (13% of the gap). That passed our check. Against 9 measured levels in insulators, which are less surely assigned, HSE06 gave a value for 7, and was 0.54 eV off on average (8% of the insulator's calculated gap), mostly too low. That missed our marks, but beat predicting no change between like cases. Against 36 measured valence offsets at insulators, HSE06 was 0.73 eV off on average (36% of their size), mostly too low. That missed our marks, but beat predicting no change between like cases. HSE06's isotropic hyperfine couplings were a median of 22% from 9 measured ones. That missed our marks, but beat predicting no change between like cases. This stack's HSE06 barrier for holes from Ge into amorphous GeO₂, as a mean over its interfaces, is 0.70 eV (17%) under the median of 3 laboratories' measurements, which span 0.9 eV. A 4×4 k-mesh moved r²SCAN's formation energies of seven defects by up to 0.03 eV (about 1%) in a stack on Si that is 12 Å wide, and a Si vacancy's by 0.18 eV (about 5%) in one of 11 Å. The search for forms had one round unless the method says two, and it can miss a lower one, above all in a glass. After one round, a harder search put some charge over 0.1 eV lower in r²SCAN in 18 of 70 random defects, by 0.55 eV on average (19% of those formation energies) and up to 1.3. After two, a third round did so in 8 of 50 others, by 0.47 eV on average (23% of those formation energies) and up to 1.0. A state with fewer than two unpaired electrons had our DFT code's light search for lower electronic states, and its standard one lowered none of 180 such states. In 139 defects, VASP's r²SCAN levels on the same structures differed by 0.02 eV on average (0.8% of the first layer's HSE06 gap). In 73 cases drawn at random, a wider search from another seed found a passivated form over 0.1 eV lower in r²SCAN for 21, by up to 3.44 eV (74% of its binding energy). In 69 cases, VASP's r²SCAN binding energy on the same structures differed by 0.03 eV on average (0.5%).", "notes": ["The stack was built round an H atom at this site, so a larger passivant may have less room than one that was there as the insulator grew.", "In each charge the search preferred forms in which the passivant stays as a cap on that atom. One with other bonds can be lower.", "The lone interstitial: In HSE06's charge −1 it brings the new bond Ge123–F203.", "Bare: The defect may have further levels in its own layer's wider gap, since a charge whose orbital lies in the bands of Ge can't be kept on it here.", "Bare: At a level outside the gap of Ge, one of the two charges would in time give its carrier to those bands. It stays at the defect here, since this thin cell's gap is wider or its own atoms hold it.", "With the passivant: No other charge was run, as no form had an orbital at the defect that could take one in that range. This cell can't show a shallow level.", "With the passivant: The defect may have further levels in its own layer's wider gap, since a charge whose orbital lies in the bands of Ge can't be kept on it here."], "conventions": "Edges, levels and orbitals count from each functional's own valence edge of Ge, where that layer comes nearest to the bare defect, though a lone interstitial inside that layer counts from the edge at its own place. A built-in field makes that edge vary with depth, which moves any energy that changes the charge. A binding energy is what it takes to remove the passivant, and a reaction energy is negative where passivation gives energy off. An energy at an edge or at mid-gap has the Fermi level there in Ge, and each defect in its lowest held charge. Atoms keep their numbers in the clean stack, added ones follow those, and z runs across the layers. Each near atom is at its periodic image nearest the defect, so a bond may cross the cell's edge. An IAO charge is an atom's charge in our DFT code's intrinsic atomic orbitals.", "band_edges_eV": {"HSE06": {"Ge": {"valence": 0.0, "conduction": 0.67}, "amorphous GeO₂": {"valence": -3.37, "conduction": 1.81}}, "HISS": {"Ge": {"valence": 0.0, "conduction": 0.93}, "amorphous GeO₂": {"valence": -3.88, "conduction": 2.4}}, "TASK": {"Ge": {"valence": 0.0, "conduction": 0.73}, "amorphous GeO₂": {"valence": -2.95, "conduction": 2.28}}, "r²SCAN": {"Ge": {"valence": 0.0, "conduction": 0.26}, "amorphous GeO₂": {"valence": -2.71, "conduction": 1.23}}, "G₀W₀ from HSE06, in the bulk crystal, on HSE06's scale, with no like correction to the defect's levels": {"known_error": "G₀W₀'s edges aren't shown to be better than the hybrids'.", "Ge": {"valence": -0.51, "conduction": 0.27}}}, "binding_energy_eV": {"against a free F atom": {"with both in charge 0": {"HSE06": 5.01, "HISS": 5.22, "r²SCAN": 5.12}, "at the valence edge": {"HSE06": 5.01, "HISS": 5.22, "r²SCAN": 5.12}, "at mid-gap": {"HSE06": 5.01, "HISS": 5.22, "r²SCAN": 5.12}, "at the conduction edge": {"HSE06": 4.92, "HISS": 5.13, "r²SCAN": 5.12}}, "against interstitial F, as found at one place 4.9 Å into the amorphous GeO₂": {"at the valence edge, where HSE06 gives that the charge −1": {"HSE06": 2.72, "r²SCAN": 2.21}, "at mid-gap, where HSE06 gives that the charge −1": {"HSE06": 2.39, "r²SCAN": 2.08}, "at the conduction edge, where HSE06 gives that the charge −1": {"HSE06": 1.97, "r²SCAN": 1.95}}}, "reaction_energy_at_mid-gap_eV": {"exchanging atoms with F₂ molecules": {"HSE06": -4.23, "HISS": -4.58, "r²SCAN": -4.26}, "from HF, giving off 1/2 H₂": {"HSE06": -1.33, "HISS": -1.54, "r²SCAN": -1.45}}, "effect on the gap of Ge": {"bare, it has a deep level in the gap; with the passivant, it is neutral across the gap": ["HSE06", "HISS"], "bare, it is neutral across the gap; with the passivant, it is neutral across the gap": ["r²SCAN"]}, "lowest_held_charges_as_the_Fermi_level_rises_through_that_gap": {"bare": {"HSE06": ["0", "−1"], "HISS": ["+1", "0", "−1"], "TASK": ["0", "−1"], "r²SCAN": ["0"]}, "passivated": {"HSE06": ["0"], "HISS": ["0"], "r²SCAN": ["0"]}}, "charge_transition_levels_eV": {"bare": {"+1/0": {"HSE06": -0.03, "HISS": 0.01, "TASK": -0.35, "r²SCAN": -0.31}, "0/−1": {"HSE06": 0.58, "HISS": 0.83, "TASK": 0.55, "r²SCAN": 0.32}}, "passivated": "No deep level was found."}, "agreement_of_the_functionals": {"spread_of_the_binding_energy_at_mid-gap": "0.21 eV, or 4% of HSE06's binding energy", "all_give_the_reaction_with_the_elements_one_sign": true, "all_give_one_effect_on_the_gap": false}, "bare_at_mid-gap_in_HSE06": [{"charge": "0", "net_spin_moment_mu_B": 1, "atoms": [{"atom": "Ge99", "bonds_angstrom": {"O156": 1.751, "O146": 1.779, "O167": 1.786}, "bond_angles_degrees": [102.8, 104.8, 109.3], "iao_charge": 1.22, "iao_charge_in_the_clean_stack": 1.36}], "largest_move_of_a_host_atom_angstrom": {"within 5 Å": 0.12, "beyond": 0.06}, "hirshfeld_spins": {"Ge99": 0.53, "O146": 0.13, "O167": 0.1, "O156": 0.08}, "hyperfine_couplings_MHz": [{"atom": "Ge99", "isotope": "Ge-73", "isotropic": -604.7, "principal_values": [-647.5, -583.6, -582.8]}, {"atom": "O146", "isotope": "O-17", "isotropic": -58.8, "principal_values": [-105.6, -35.9, -34.7]}, {"atom": "O156", "isotope": "O-17", "isotropic": -69.8, "principal_values": [-99.5, -55.0, -54.7]}, {"atom": "O167", "isotope": "O-17", "isotropic": -23.8, "principal_values": [-62.6, -5.1, -3.9]}], "localised_orbitals": [{"eV": 1.13, "spin": "down", "filling": 0.0, "share_on_the_near_atoms": 0.63, "largest_shares": {"Ge99": 0.3, "O146": 0.08, "O167": 0.06, "O156": 0.06}}], "included_correction_for_periodic_images_eV": 0.0}], "passivated_in_HSE06": [{"charge": "0", "net_spin_moment_mu_B": 0, "atoms": [{"atom": "F203", "bonds_angstrom": {"Ge99": 1.715}, "iao_charge": -0.52}, {"atom": "Ge99", "bonds_angstrom": {"F203": 1.715, "O156": 1.717, "O146": 1.732, "O167": 1.739}, "bond_angles_degrees": [102.5, 105.5, 107.1, 113.0, 113.8, 114.7], "iao_charge": 1.7, "iao_charge_in_the_clean_stack": 1.36}], "new_bonds_angstrom": {"Ge99–F203": 1.71}, "largest_move_of_a_host_atom_angstrom": {"within 5 Å": 0.23, "beyond": 0.04}, "included_correction_for_periodic_images_eV": 0.0, "near_atoms_angstrom": {"F203": [-0.82, 0.0, -0.25], "Ge99": [0.82, 0.0, 0.25], "O146": [1.64, 0.65, -1.12], "O167": [1.2, -1.67, 0.57], "O156": [1.07, 0.86, 1.72], "O202": [-1.44, -1.92, 1.56], "Ge109": [-0.08, -2.81, 0.97], "O163": [-1.6, 2.25, 1.27], "Ge122": [1.4, 0.03, -2.75], "O197": [-2.1, 1.95, -1.63], "O191": [-0.15, 0.47, -3.35], "Ge116": [-1.79, 3.01, -0.29], "O155": [1.46, -1.72, -2.87], "O170": [-0.37, -3.72, -0.49], "Ge6": [2.0, 0.36, 3.18], "O176": [-0.27, 3.78, -0.7], "Ge104": [-1.53, 1.52, -3.21], "O201": [3.72, -1.4, -1.41], "Ge8": [-2.42, -1.73, 3.04]}}], "higher_forms_with_the_passivant": {"charge 0": {"r²SCAN": [{"eV_higher": 0.71, "net_spin_moment_mu_B": 0, "new_bonds_angstrom": {"Ge4–O202": 1.78, "Ge8–Ge109": 2.53, "Ge99–F203": 1.73}, "broken_bonds_angstrom": {"Ge4–Ge8": 3.22, "Ge109–O202": 3.59}}]}}, "run_times": ["r²SCAN relaxation in our DFT code, 12 runs (201 to 202 atoms): 109 to 1,239 s each on 16 vCPUs (AMD EPYC, Intel Xeon).", "search of the defect's forms with the learned potential PET-MAD, 5 runs (201 to 203 atoms): 153 to 670 s each on 16 vCPUs (AMD EPYC, Intel Xeon).", "r²SCAN single point with a search for lower states in our DFT code, 4 runs (201 to 202 atoms): 102 to 512 s each on 32 vCPUs (AMD EPYC, Intel Xeon).", "r²SCAN rough single points on the proposed forms in our DFT code, 9 runs (201 to 203 atoms): 93 to 270 s each on 16 vCPUs (AMD EPYC 9755, Intel Xeon, Intel Xeon 6975P-C).", "HSE06 relaxation in our DFT code, 5 runs (201 to 202 atoms): 245 to 918 s each on 32 vCPUs (AMD EPYC, Intel Xeon).", "HSE06 single point with a search for lower states in our DFT code (202 atoms): 50 s on one H200.", "HSE06 single point with a search for lower states in our DFT code, 3 runs (201 atoms): 961 to 3,496 s each on 32 vCPUs (AMD EPYC, Intel Xeon).", "HISS single point with a search for lower states in our DFT code, 3 runs (201 atoms): 786 to 2,160 s each on 32 vCPUs (AMD EPYC, Intel Xeon).", "HISS single point with a search for lower states in our DFT code (202 atoms): 68 s on one H200.", "TASK single point with a search for lower states in our DFT code, 4 runs (201 to 202 atoms): 105 to 577 s each on 32 vCPUs (AMD EPYC, AMD EPYC 9755, Intel Xeon).", "r²SCAN relaxation in our DFT code, 15 runs (202 to 203 atoms): 12 to 22 s each on one H100.", "relaxations with a learned potential, and not DFT, 4 runs (202 to 203 atoms): 9 to 21 s each on one shared H100.", "r²SCAN single point with a search for lower states in our DFT code, 2 runs (202 to 203 atoms): 13 to 14 s each on one H100.", "HSE06 relaxation in our DFT code, 3 runs (202 to 203 atoms): 18 to 22 s each on one H100.", "HSE06 single point with a search for lower states in our DFT code, 2 runs (202 to 203 atoms): 46 s each on one H100.", "HISS single point with a search for lower states in our DFT code (202 atoms): 59 s on one H100."]}